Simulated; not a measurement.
{"formula": "Ba2YbSbO6", "space_group": "Fm-3m", "property": "magnetic ordering temperature, exchange couplings and magnons", "method": {"name": "r²SCAN fit to collinear orders' energies, with a classical Monte Carlo", "program": "The DFT code and UppASD 6.0.2", "known_error": "Our tests had too few crystals with such spins to give its error."}, "notes": ["These values belong to the calculated collinear order, which may well not be the real one, and another order would have others.", "The couplings are from the energies of collinear orders, with the relaxed crystal held. 10 runs were made, in cells of up to 40 atoms. The k-meshes have 32 to 64 points.", "The Curie–Weiss temperature is much rougher than an ordering temperature, and can have the wrong sign where couplings compete.", "With the same couplings, quantum spins S would have mean-field and Curie–Weiss temperatures (S + 1)/S times as large as these classical ones.", "The remaining notes are on the crystal's structure and ground state.", "r²SCAN binds trivalent Yb too weakly, by about 0.6 eV for each Yb atom beyond its usual error, and divalent YbCl₂ by 0.4, in our tests against measurement. It also puts Yb's filled 4f levels too high, which narrows the gap of a compound of divalent Yb or closes it.", "Beside the open 4f shell of trivalent Ce, Eu or Yb, the gap in r²SCAN usually opens at the 4f levels, and was 4 to 8 times too narrow in our tests on five oxides.", "With spin–orbit coupling a gap in r²SCAN is usually too narrow, so it needn't be nearer the real one than the gap without.", "r²SCAN can choose the wrong magnetic order, or give one to a crystal that really has none."], "caution": "Some of these results are doubtful; see the notes after them.", "values": {"curie_temperature_K": null}, "structure": {"cell": {"a": 8.38}, "sites": [["Ba", "8c", 0.25, 0.25, 0.25], ["Yb", "4a", 0, 0, 0], ["Sb", "4b", 0.5, 0.5, 0.5], ["O", "24e", 0.2622, 0, 0]], "relaxed_in": "r²SCAN", "starting_structure": "a measured one from the Crystallography Open Database"}, "ground_state": {"method": "r²SCAN", "program": "dft", "energy_above_hull_meV_per_atom": 0, "magnetic_order": "ferromagnetic", "kind_of_order_is_decided_in_this_method": false}, "notes_on_the_results": {"notes": ["The fit is too poor for any of the figures below to be given as a value. Such a misfit comes from couplings of more than two spins, from orbitals that are filled differently in different orders, or from longer couplings than could be fitted.", "They are fitted to E = −Σ J e·e over pairs of unit vectors, so a positive J favours parallel spins. There are 2 couplings, out to 8.4 Å, which take in those of longer bonds. Of the couplings, 1 is too small to tell from none, and taken as none. The fit misses the energies by 74 meV per spin, where those energies span 260 meV per spin. The spins are Yb 1.0 μB, by the orders' net moments. Spin–orbit coupling is left out, and the functional describes the f moments of Yb badly, so what follows may be far from the truth.", "The chief couplings in meV, each with the first atom's number of such neighbours: Yb–Yb +27.5 (6 at 8.38 Å).", "All of one atom's couplings add up to: Yb +165 meV.", "In the model this order is stable against every small turn, so no spiral, canting or other order lies lower.", "In a classical Monte Carlo (UppASD) it orders at 470 K, against 639 K in mean field. The order's stiffness depends on distant couplings, which stand in for all longer ones, so the Monte Carlo's figure is rough. The Curie–Weiss temperature is +639 K.", "Magnons, by UppASD's linear spin-wave theory without anisotropy: their band is 661 meV wide, and the stiffness D of ħω = Dq² is 3860 meV Å². That is an exchange stiffness A of 11 pJ/m. But the long waves depend too much on distant couplings for that to be given as a value.", "The remaining notes are on the crystal's structure and ground state.", "The magnetic order is undecided, since the lowest states are too close to rank with confidence."]}, "run_times": {"this_property": ["r²SCAN single point, 4 runs (20 atoms, 64 k-points, spin-polarised): 84 s to 2.0 min each on 4 vCPUs (AMD EPYC), summing to 6.7 min.", "r²SCAN single point, 6 runs (40 atoms, spin-polarised): from 41 s (32 k-points) to 3.6 min (36 k-points) on 16 vCPUs (AMD EPYC), summing to 12 min.", "UppASD, classical Heisenberg Monte Carlo temperature scan with the model's ground state and spin waves (1 spin and 3 couplings per cell, supercells of some thousands of spins): 18 s on 16 vCPUs (AMD EPYC).", "Together these used 3.6 vCPU-hours."]}}